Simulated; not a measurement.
{"formula": "Eu2O3", "space_group": "P-3m1", "property": "electric field gradients and quadrupole couplings", "method": {"name": "r²SCAN", "program": "dft", "known_error": "In our tests on 74 crystals, none a known magnet or with a U, 83 quadrupole couplings lay typically 10% from the measured ones, but small ones can be far off, and in four salts with nearly degenerate d orbitals Fe's Mössbauer splittings were mostly 1.6 to 3 times too large."}, "notes": ["The gradients are for atoms at rest. Vzz is the tensor's principal value of largest size. A coupling is the size of eQVzz/h, for the isotope's tabulated quadrupole moment Q (Stone, IAEA, INDC(NDS)-0833, 2021). A site's number counts its element's sites in the structure's order.", "Spin–orbit coupling is left out, which can move the gradients at and beside Eu. In our tests it moved some heavy elements' by next to nothing, and Bi's in Bi₂Se₃ by over half.", "The gradients are those of the magnetic state, whose order, uneven filling of the orbitals or slight distortion can give a site a gradient or an asymmetry that the structure's symmetry forbids. Where it makes a site's atoms differ, the largest is given. An NQR line leaves out the hyperfine field of that order, which would split it.", "The remaining notes are on the crystal's structure and ground state.", "A real form can lie above another if it is made at high pressure or temperature. DFT can also misrank two forms, as r²SCAN puts rutile above anatase, and hcp Co above bcc.", "r²SCAN puts Eu's filled 4f levels too high, which narrows the gap of a compound of divalent Eu or closes it, and its volume can be 5% too small. It also binds trivalent Eu too weakly, by about 0.6 eV for each Eu atom beyond its usual error, in our test against measurement.", "Beside the open 4f shell of trivalent Ce, Eu or Yb, the gap in r²SCAN usually opens at the 4f levels, and was 4 to 8 times too narrow in our tests on five oxides.", "r²SCAN can choose the wrong magnetic order, or give one to a crystal that really has none."], "caution": "The crystal's structure or ground state is in some doubt; see the notes after the results.", "structure": {"cell": {"a": 3.765, "c": 5.84}, "sites": [["Eu", "2d", "1/3", "2/3", 0.2438], ["O", "1a", 0, 0, 0], ["O", "2d", "1/3", "2/3", 0.6494]], "relaxed_in": "r²SCAN", "starting_structure": "a calculated one from the Materials Project"}, "values": {"sites": {"Eu": {"Vzz_1e21_V_per_m2": null}, "O1": {"Vzz_1e21_V_per_m2": 1.82, "asymmetry": 0.0, "Vzz_axis": "along c", "isotope": "17O", "quadrupole_coupling_size_MHz": 1.13, "highest_NQR_line_MHz": 0.338}, "O2": {"Vzz_1e21_V_per_m2": 0.23, "asymmetry": 0.0, "Vzz_axis": "along c (towards a neighbouring Eu)", "isotope": "17O", "quadrupole_coupling_size_MHz": 0.141, "highest_NQR_line_MHz": 0.042}}}, "ground_state": {"method": "r²SCAN", "program": "dft", "energy_above_hull_meV_per_atom": 26, "magnetic_order": "ferromagnetic"}, "notes_on_the_results": {"notes": ["In 10²¹ V/m², Vzz comes out as +13.0 (asymmetry 0.00) at Eu. That isn't given as a value, since the f shell isn't half full, and this calculation can't be relied on for which of its orbitals are filled.", "By Löwdin's projections, O1's p orbital along the axis of Vzz holds 1.60 electrons, and the two across it 1.66 each on average; O2's p orbital along the axis of Vzz holds 1.63 electrons, and the two across it 1.63 each on average. These counts move charge from anions to cations, so they compare only between sites with like neighbours, and to about 0.03 electron. In our tests an imbalance of under 0.2 electron followed the gradient poorly.", "The remaining notes are on the crystal's structure and ground state.", "The crystal lies 26 meV per atom above another structure of this formula, a measured one (COD 2300536) in space group Ia-3.", "Its Eu has a moment of about 6 μB, which marks it as trivalent, or nearly so. The real trivalent ion has no moment in its ground state, since its orbital moment, which is left out here, cancels its spin. r²SCAN also puts its one empty majority-spin 4f level at or just above the Fermi level, which closes any real gap or makes it far too narrow."]}, "run_times": {"this_property": ["r²SCAN single point with electric field gradients (5 atoms, 800 k-points, spin-polarised): 24 s on 4 vCPUs (AMD EPYC).", "r²SCAN single point (5 atoms, 800 k-points, spin-polarised): 32 s on 4 vCPUs (AMD EPYC).", "Together these used 3.7 vCPU-minutes."]}}